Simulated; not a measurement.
{"formula": "Li4PbCoO6", "space_group": "C2", "property": "effective masses", "method": {"name": "r²SCAN+U without spin–orbit coupling or phonons, as the bare bands' conductivity masses, averaged over each edge's carriers at 300 K", "program": "The DFT code and BoltzTraP2 26.3.1"}, "notes": ["A carrier's mass is the harmonic mean over directions.", "The distance to the next band is the least at one k-point, among the states within 0.1 eV of the edge.", "The masses are averaged over magnetic domains.", "The moments are held in their order, which a real crystal may have lost at 300 K. Another order, even of nearly the same energy, can halve or double a heavy mass.", "These masses can depend strongly on the U, and with the same U two codes differed by a quarter in one of our tests. Real carriers in such a crystal may hop as small polarons, which are left out.", "The remaining notes are on the crystal's structure and ground state.", "In our tests on oxides, the gap in r²SCAN with a U missed measured ones by 0.5 eV on average, and was about as often too wide as too narrow.", "r²SCAN+U can choose the wrong magnetic order, or give one to a crystal that really has none."], "caution": "Some of these results are doubtful; see the notes after them.", "values": {"electron_mass_mₑ": 4.4, "electron_masses_by_direction_mₑ": {"along b": 2.5, "along a": 3.7, "normal to the ab plane": 44}, "electron_density_of_states_mass_mₑ": 5.1, "effective_density_of_conduction_states_at_300_K_per_cm3": 2.9e+20, "distance_to_the_next_conduction_band_of_its_spin_eV": 0.22, "hole_mass_mₑ": 2.8, "hole_masses_by_direction_mₑ": {"along b": 1.8, "at 6° from the normal to the ab plane": 2.9, "at 6° from a": 5.3}, "hole_density_of_states_mass_mₑ": 3.7, "effective_density_of_valence_states_at_300_K_per_cm3": 1.8e+20, "distance_to_the_next_valence_band_of_its_spin_eV": 0.02}, "structure": {"cell": {"a": 5.179, "b": 9.178, "c": 5.069, "beta": 108.09}, "sites": [["Li", "2a", 0, 0, 0], ["Li", "2a", 0, 0.2827, 0], ["Li", "2a", 0, 0.6147, 0], ["Li", "2b", 0, 0.4688, 0.5], ["Pb", "2b", 0, 0.8033, 0.5], ["Co", "2b", 0, 0.1335, 0.5], ["O", "4c", 0.2298, 0.1333, 0.2739], ["O", "4c", 0.2164, 0.2793, 0.7316], ["O", "4c", 0.2201, 0.9866, 0.7323]], "relaxed_in": "r²SCAN+U (U = 2.3 eV on Co)", "starting_structure": "a calculated one from the Open Quantum Materials Database"}, "ground_state": {"method": "r²SCAN+U", "program": "dft", "energy_above_hull_meV_per_atom": 30, "magnetic_order": "antiferromagnetic"}, "notes_on_the_results": {"notes": ["The magnetic cell is twice as large as the crystal's primitive cell. That folds the bands, so the next band can be the same one, brought from another wavevector."], "on_the_method": {"known_error": "We have no test on magnets or on bands as narrow as its electrons', whose masses depend strongly on the functional and the U, and whose real carriers often hop as small polarons."}}, "run_times": {"this_property": ["r²SCAN+U single point with band energies, 5 runs (24 atoms, 168 k-points, spin-polarised): from 47 s (bands at 312 k-points) to 3.7 min (bands at 320 k-points) on 16 vCPUs, summing to 10 min.", "BoltzTraP2, band interpolation and Boltzmann transport (24 atoms, 22 bands, 540 irreducible k-points): 20 s on 4 vCPUs (Intel Xeon).", "Together these used 2.8 vCPU-hours."]}}